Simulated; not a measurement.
{"what": "The least recoil energy that knocks GeF off a surface, as in sputtering and in the ion step of plasma atomic layer etching", "surface": "bare Ge(100), with buckled dimers (p(2×2)), then modified (added F: 12 in the cell, or 9.4 per nm²)", "kick": "It's given to the group GeF, led by its Ge, along the outward normal. All its atoms get the same velocity, whereas a real collision usually hits one. Of a recoil of the Ge alone, only 79% would be the motion of the group as a whole, so its threshold could be quite different.", "series": "Other records change the material, its ending, the modifier, its coverage, the kicked atoms or the angle.", "method": "Born–Oppenheimer molecular dynamics in plane-wave PAW DFT, with r²SCAN in VASP, a cutoff of 400 eV and no dipole correction. It has a shifted 2×2 mesh, Gaussian smearing of 0.08 eV, whose free energy it follows, and the PAW files F, Ge and H.", "search": "The kicked atoms are given one common velocity, and the rest start still, at 0 K. Velocity Verlet moves them on VASP's forces, with no thermostat and a time step that keeps each move under about 0.1 Å. As bonds stretch, the electrons are solved again from spin-polarised starts, and a lower state is taken. A trial near the threshold then goes back to about where that state became the lower. The energy that it still gains is added to the outward motion of the kicked atoms and their ligands. A trial ends once the leading atom has turned back, or has come clear, with whatever it carries, by 2.5 Å more than the covalent radii's sum and at least 4 Å, or by 0.8 Å less once it's over the whole slab and pulled by under 0.2 eV/Å. One that does neither in 1.6 ps or 700 steps, or that nears the slab's next image, counts as not leaving. One that is clear counts as leaving if it has energy to spare. That is its kinetic energy along the normal, less the binding that remains and the numerical drift of the total energy, of which a hot molecule, or one with atoms that weren't kicked, is charged only its rise's share. The binding comes from the slab and the fragment calculated apart, each neutral and as it stands. Kicks are tried until one that takes it off and one that doesn't lie within 6%. That assumes that a stronger kick never does less, which can fail where the atom runs into others or can take them with it. Where that seemed likely, a weaker kick was tried too.", "limits": "This is one site and one direction, and counts only the first flight. What leaves is taken to be neutral, and the electrons stay in their lowest state that was found. Their total spin is free to change, which a real flight may be too quick for, and would then cost more. There are no vibrations, which would spread the threshold, and no spin–orbit coupling, which would lower it for a heavy open-shell atom. It isn't the ion energy at which sputtering begins, since an ion passes on only part of its energy, and that has to be turned outwards.", "check_against_measurements": "Three thresholds in r²SCAN were checked against electron-beam damage. A threshold's largest part is the energy to free an atom, which was checked by 24 elements' cohesive energies, without zero-point or spin–orbit terms. In r²SCAN those are a mean of 0.36 eV (6%) off, and the differences between elements 0.51 eV (25%), of which 94% have the right sign. The three thresholds meet the marks that were set beforehand, but those differences miss theirs, of 20%, so a comparison between elemental solids is rough. Ge's own cohesive energy is 3.89 eV, 0.8% over its sublimation enthalpy at 298 K (CODATA, 1989). Its bonds to other elements weren't checked.", "slab": "F₁₂Ge₅₆H₁₆, over 128 Å². The slab was cut from the bulk crystal, with 7 atomic layers and an H-capped back. The lowest 2 layers and their H are held. Of the surface before its modification: The p(2×2) buckling stands in for the real face's closely related c(4×2). The modified layer is the lowest, in r²SCAN+rVV10 in our DFT code, of those that learned potentials proposed after 11,218 trial structures. A plasma leaves a layer that is less ordered, and often thicker. Its lattice is r²SCAN+rVV10's, from our DFT code. Its free atoms were relaxed in r²SCAN in VASP, to a largest force of 0.03 eV/Å.", "threshold_in_r²SCAN": {"eV": 5.72, "between_eV": [5.618, 5.927], "found": "where the spare energy vanishes, by interpolation", "the_Ge_leaves_just_above_it_as": "GeF", "ratio_to_the_frozen_removal_energy": 1.1}, "the_kicked_atoms": {"about": "In r²SCAN, before the kick. Bonds are judged by distance, up to 1.25 times the covalent radii's sum, but none is counted between a compound's cations, and only one for an H on a non-metal. Bader's charges scatter by about 0.1 e between like atoms, and divide a bond between the host's own atoms unreliably.", "kicked_mass_Da": 91.6, "depth_of_the_Ge_under_the_highest_atom_Å": 1.73, "bonds_to_the_rest_Å": {"Ge–Ge": [2.42, 2.43], "Ge–F": [1.99, 2.02]}, "bonds_within_the_group_Å": {"Ge–F": [1.73]}, "Bader_charges_e": {"the_kicked_Ge": 1.29, "the_whole_group": 0.66, "mean_of_the_atoms_that_hold_it": {"F": -0.77, "Ge": 0.01}}, "the_slab's_gap_on_these_k_points_eV": 1.41}, "frozen_removal_energy": {"about": "The energy to take the kicked atoms far away with every atom frozen, theirs and the slab's, as single points on the r²SCAN structure. The slab and the free atoms are each neutral, and each the lowest that a few starting spins led to. The other methods start from r²SCAN's electronic states, and only rVV10 has long-range dispersion. Nothing relaxes, so it's more than a desorption energy.", "eV": {"r²SCAN": 5.21, "r²SCAN+rVV10": 5.48, "PBEsol": 5.09, "RPBE": 3.87, "HSE06": 5.32}, "the_methods": "agree that it costs energy", "spread_eV": 1.61, "spread_%_of_r²SCAN's": 30.9, "moments_in_r²SCAN_μB": {"free GeF": 1, "the slab that is left": 1.0}}, "trials_in_r²SCAN": [{"kick_eV": 5.618, "outcome": "GeF comes clear, but would fall back", "after_fs": 246, "steps_calculated": 88, "highest_rise_of_the_group's_centre_Å": 4.65, "kinetic_energy_along_the_normal_eV": 0.67, "binding_that_remains_eV": 0.76, "spare_eV": -0.1, "gained_by_changes_of_spin_state_eV": 0.11, "drift_of_the_total_energy_%_of_the_kick": 0.3}, {"kick_eV": 5.927, "outcome": "GeF leaves", "after_fs": 222, "steps_calculated": 80, "highest_rise_of_the_group's_centre_Å": 4.68, "kinetic_energy_along_the_normal_eV": 1.03, "binding_that_remains_eV": 0.78, "spare_eV": 0.21, "gained_by_changes_of_spin_state_eV": 0.11, "drift_of_the_total_energy_%_of_the_kick": 0.8}, {"kick_eV": 7.601, "outcome": "GeF leaves", "after_fs": 162, "steps_calculated": 66, "highest_rise_of_the_group's_centre_Å": 4.73, "kinetic_energy_along_the_normal_eV": 2.86, "binding_that_remains_eV": 0.76, "spare_eV": 2.03, "gained_by_changes_of_spin_state_eV": 0.12, "drift_of_the_total_energy_%_of_the_kick": 0.9}], "the_slowest_flight_that_left": {"about": "In r²SCAN, after the kick of 5.927 eV. The rise, the kinetic energy and the pull are along the normal, for the centre of mass of the kicked atoms with any ligands that hung on them, less any that have broken away. Their moment is that within the PAW spheres, which hold only part of it.", "columns": ["fs", "rise_Å", "kinetic_energy_eV", "the_cell's_potential_energy_eV", "pull_back_eV_per_Å", "moment_μB"], "rows": [[15.57, 0.53, 4.95, 0.97, 3.02, 0.0], [32.73, 1.04, 3.39, 2.36, 2.7, 0.0], [52.3, 1.53, 2.7, 2.96, 0.88, 0.0], [75.19, 2.06, 2.42, 3.13, 0.75, 0.0], [98.07, 2.56, 2.02, 3.47, 0.82, 0.0], [120.95, 3.01, 1.69, 3.7, 0.62, 0.11], [150.38, 3.54, 1.43, 3.97, 0.5, 0.16], [179.8, 4.03, 1.21, 4.18, 0.32, 0.21], [212.49, 4.53, 1.07, 4.39, 0.32, 0.24]], "hardest_pull_eV_per_Å": 3.21, "at_a_rise_of_Å": 0.7, "as_GeF_comes_clear": {"angle_from_the_normal_deg": 7, "kinetic_energy_of_its_sideways_motion_eV": 0.01, "kinetic_energy_of_its_rotation_and_vibration_eV": 0.01, "kinetic_energy_of_the_slab_eV": 0.5, "largest_move_of_an_atom_of_the_slab_Å": 0.91}}, "tests_of_the_method": {"The frozen removal energy in r²SCAN on a Γ-centred 3×3 mesh": {"eV": 5.18, "difference_eV": -0.03, "difference_%": -0.6}}, "structure": {"about": "In Å, with atoms counted from 0.", "cell": [[11.313, 0.0, 0.0], [0.0, 11.313, 0.0], [0.0, 0.0, 25.0]], "symbols": ["Ge", "Ge", "Ge", "Ge", "Ge", "Ge", "Ge", "Ge", "Ge", "Ge", "Ge", "Ge", "Ge", "Ge", "Ge", "Ge", "H", "H", "H", "H", "H", "H", "H", "H", "H", "H", "H", "H", "H", "H", "H", "H", "Ge", "Ge", "Ge", "Ge", "Ge", "Ge", "Ge", "Ge", "Ge", "Ge", "Ge", "Ge", "Ge", "Ge", "Ge", "Ge", "Ge", "Ge", "Ge", "Ge", "F", "F", "F", "F", "F", "F", "Ge", "Ge", "Ge", "Ge", "Ge", "Ge", "Ge", "Ge", "Ge", "Ge", "Ge", "Ge", "Ge", "Ge", "Ge", "Ge", "Ge", "Ge", "Ge", "Ge", "F", "F", "F", "F", "F", "F"], "positions": [[8.485, 5.657, 2.938], [0.0, 8.485, 2.938], [8.485, 0.0, 2.938], [0.0, 2.828, 2.938], [2.828, 5.657, 2.938], [5.657, 8.485, 2.938], [2.828, 0.0, 2.938], [5.657, 2.828, 2.938], [9.899, 4.243, 4.352], [1.414, 7.071, 4.352], [9.899, 9.899, 4.352], [1.414, 1.414, 4.352], [4.243, 4.243, 4.352], [7.071, 7.071, 4.352], [4.243, 9.899, 4.352], [7.071, 1.414, 4.352], [7.63, 4.815, 2.007], [9.34, 6.498, 2.007], [0.842, 9.34, 2.007], [10.472, 7.63, 2.007], [7.648, 10.459, 2.0], [9.322, 0.855, 2.0], [10.459, 1.992, 2.0], [0.855, 3.665, 2.0], [1.992, 4.802, 2.0], [3.665, 6.511, 2.0], [4.802, 7.648, 2.0], [6.511, 9.322, 2.0], [1.974, 10.472, 2.007], [3.683, 0.842, 2.007], [4.815, 1.974, 2.007], [6.498, 3.683, 2.007], [-0.023, 5.679, 5.772], [2.833, 8.481, 5.757], [11.316, -0.002, 5.757], [2.848, 2.809, 5.771], [1.413, 4.244, 7.119], [4.246, 7.068, 7.164], [1.419, 9.897, 7.167], [4.241, 1.416, 7.269], [2.808, 5.636, 8.541], [5.679, 8.506, 8.542], [2.787, -0.041, 8.657], [5.699, 2.871, 8.655], [4.253, 4.315, 10.019], [7.0, 7.062, 10.021], [4.235, 9.829, 10.019], [7.142, 1.424, 10.017], [5.13, 6.184, 11.313], [8.488, 8.486, 11.303], [5.672, -0.012, 11.304], [9.01, 2.304, 11.309], [5.564, 5.746, 12.954], [8.564, 2.741, 12.947], [7.077, 9.904, 11.512], [2.918, 2.738, 13.032], [5.571, 0.087, 13.031], [4.245, 1.416, 11.196], [-5.68, 0.023, 5.772], [-2.823, 2.824, 5.757], [5.66, -5.659, 5.757], [-2.809, -2.848, 5.771], [-4.244, -1.413, 7.119], [-1.41, 1.411, 7.164], [-4.238, 4.241, 7.167], [-1.416, -4.24, 7.269], [-2.849, -0.021, 8.541], [0.022, 2.849, 8.542], [-2.869, -5.698, 8.657], [0.042, -2.786, 8.655], [-1.404, -1.342, 10.019], [1.343, 1.406, 10.021], [-1.422, 4.172, 10.019], [1.486, -4.233, 10.017], [-0.527, 0.527, 11.313], [2.831, 2.829, 11.303], [0.015, -5.669, 11.304], [3.353, -3.353, 11.309], [-0.093, 0.089, 12.954], [2.907, -2.915, 12.947], [1.421, 4.247, 11.512], [-2.739, -2.918, 13.032], [-0.086, -5.57, 13.031], [-1.411, -4.241, 11.196]], "held_atoms": [0, 1, 2, 3, 4, 5, 6, 7, 8, 9, 10, 11, 12, 13, 14, 15, 16, 17, 18, 19, 20, 21, 22, 23, 24, 25, 26, 27, 28, 29, 30, 31], "kicked_atoms": [50, 56], "direction_of_the_kick": [0, 0, 1], "moves_of_over_0.2_Å_by_the_end_of_the_trial_at_5.927_eV": {"Ge 46": [0.54, 0.51, 0.14], "Ge 47": [-0.51, -0.54, 0.14], "Ge 49": [-0.17, 0.17, 0.41], "Ge 50": [0.05, -0.03, 4.71], "Ge 51": [-0.32, -0.27, 0.02], "F 53": [-0.05, -0.24, 0.08], "F 54": [0.03, -0.06, 0.91], "F 55": [-0.35, 0.36, 0.29], "F 56": [0.65, -0.63, 4.58], "F 57": [-0.03, 0.03, 0.85], "Ge 72": [-0.17, -0.11, 0.07], "Ge 73": [0.11, 0.17, 0.07], "Ge 75": [0.1, -0.09, 0.35], "Ge 77": [0.28, 0.33, 0.02], "F 79": [0.25, 0.09, 0.08], "F 80": [-0.05, 0.05, -0.22], "F 81": [0.31, -0.31, 0.23]}}, "run_times": ["r²SCAN relaxation in VASP (84 atoms): 1,109 s on 32 vCPUs (AMD EPYC).", "single point in VASP (r²SCAN), 7 runs (82 to 84 atoms): 135 to 1,365 s each on 32 vCPUs (AMD EPYC, Intel Xeon).", "single points of a free atom or molecule in VASP, in several spin states (r²SCAN), 4 runs (2 atoms): 48 to 71 s each on 16 vCPUs (AMD EPYC).", "a leg of a r²SCAN trajectory in VASP, 10 runs (84 atoms): 1,761 to 5,220 s each on 32 vCPUs (AMD EPYC, Intel Xeon).", "single points in VASP (r²SCAN, r²SCAN+rVV10, PBEsol, RPBE), 2 runs (82 to 84 atoms): 144 to 315 s each on 32 vCPUs (AMD EPYC).", "single points of a free atom or molecule in VASP, in several spin states (r²SCAN, r²SCAN+rVV10, PBEsol, RPBE) (2 atoms): 119 s on 16 vCPUs (Intel Xeon).", "r²SCAN single point in VASP, with Bader's charges by critic2 (84 atoms): 127 s on 32 vCPUs (AMD EPYC).", "single points in VASP (r²SCAN, HSE06), 2 runs (82 to 84 atoms): 1,830 to 2,292 s each on 32 vCPUs (AMD EPYC, Intel Xeon).", "single points of a free atom or molecule in VASP, in several spin states (r²SCAN, HSE06) (2 atoms): 61 s on 16 vCPUs (Intel Xeon)."]}